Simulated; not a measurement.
{"formula": "(NH4)2ReI6", "space_group": "P4/mnc", "property": "effective masses", "method": {"name": "r²SCAN+rVV10 without spin–orbit coupling or phonons, as the bare bands' conductivity masses, averaged over each edge's carriers at 300 K", "program": "The DFT code and BoltzTraP2 26.3.1"}, "notes": ["A carrier's mass is the harmonic mean over directions.", "The distance to the next band is the least at one k-point, among the states within 0.1 eV of the edge.", "Spin–orbit coupling on its heavy atoms can change the masses markedly.", "The moments are held in their order, which a real crystal may have lost at 300 K. Another order, even of nearly the same energy, can halve or double a heavy mass.", "Values are capped at 50 mₑ. A heavier mass is only rough, and the interpolation's noise can make it far too light.", "The remaining notes are on the crystal's structure and ground state.", "Without a U, the gap in r²SCAN+rVV10 of a compound with moments on an open d shell can be several times too narrow.", "The magnetic orders were compared without spin–orbit coupling, which is strong on Re, and can change which is lowest.", "r²SCAN+rVV10 can choose the wrong magnetic order, or give one to a crystal that really has none."], "caution": "Some of these results are doubtful; see the notes after them.", "structure": {"cell": {"a": 7.749, "c": 11.781}, "sites": [["N", "4d", 0, 0.5, 0.25], ["H", "16i", 0.0013, 0.3922, 0.1994], ["Re", "2a", 0, 0, 0], ["I", "4e", 0, 0, 0.233], ["I", "8h", 0.197, 0.2925, 0]], "relaxed_in": "r²SCAN+rVV10", "starting_structure": "a measured one from the Crystallography Open Database"}, "values": {"electron_mass_mₑ": 1.1, "electron_masses_by_direction_mₑ": {"in the ab plane": 0.72, "along c": "over 50"}, "electron_density_of_states_mass_mₑ": 1.8, "effective_density_of_conduction_states_at_300_K_per_cm3": 5.8e+19, "conduction_bottom_at": "Z", "distance_to_the_next_conduction_band_of_its_spin_eV": 0.14, "hole_mass_mₑ": 3.9, "hole_masses_by_direction_mₑ": {"in the ab plane": 2.7, "along c": 23}, "hole_density_of_states_mass_mₑ": 3.9, "effective_density_of_valence_states_at_300_K_per_cm3": 1.9e+20, "valence_top_at": "A", "distance_to_the_next_valence_band_of_its_spin_eV": 0.15}, "ground_state": {"method": "r²SCAN+rVV10", "program": "dft", "energy_above_hull_meV_per_atom": 8, "magnetic_order": "antiferromagnetic"}, "notes_on_the_results": {"notes": ["Electrons, whose edge lies at Z: 0.72 mₑ in the ab plane and 110 along c, with a harmonic mean of 1.07. Their density-of-states mass, with all bands and valleys, is 1.75 mₑ. At the edge's own wavevector, the next band of its spin lies 0.27 eV higher. Among the states within 0.1 eV of the edge, that vertical distance falls to about 0.14 eV."], "on_the_method": {"known_error": "We have no test on magnets or on crystals of molecules or on bands as narrow as its holes', whose masses depend strongly on the functional, and whose real carriers often hop as small polarons."}}, "run_times": {"this_property": ["r²SCAN+rVV10 single point with band energies, 5 runs (34 atoms, 64 k-points, spin-polarised): from 49 s (bands at 119 k-points) to 5.8 min (bands at 320 k-points) on 16 vCPUs, summing to 14 min.", "BoltzTraP2, band interpolation and Boltzmann transport (34 atoms, 22 bands, 356 irreducible k-points): 5 s on 4 vCPUs (AMD EPYC).", "Together these used 3.8 vCPU-hours."]}}